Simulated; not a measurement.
{"formula": "Sc2Mg2Ti", "space_group": "I4/mmm", "property": "relaxed structure and formation energy", "method": {"name": "r²SCAN", "program": "dft", "known_error": "On alloys and other crystals with few anions or none in our tests, it missed measured formation enthalpies by 0.05 eV per atom and volumes by 1.5% on average. Its competing phases and elements may have used any of our builds. Put on one zero, their energies agreed within 0.13 meV per atom in nine of ten, but about one magnetic run in fifty ended in another state."}, "notes": ["A learned potential took the relaxation's first steps, and DFT finished it. No distortion of lower symmetry was looked for, except any that an order of spins or orbitals brings, so the crystal may be unstable against one.", "The hull is built from a list of measured and predicted phases of these elements, in the same method. Most of those were relaxed by a learned potential and then loosely by DFT, which in a few left the potential's cell as it was.", "In our tests the cohesive energies of 22 transition metals missed by 0.4 eV per atom on average, and a compound carries its elements' errors in proportion.", "The states at the Fermi level are averaged over about 0.1 eV.", "The formation energy is relative to hcp Sc (ferromagnetic in r²SCAN, unlike the real metal; the moments lower that metal by about 40 meV per Sc atom), hcp Mg and ω-Ti (lower in r²SCAN than its usual form).", "Our list of phases has no other structure of this formula, so none was compared."], "caution": "Some of these results are doubtful; see the notes after them.", "structure": {"cell": {"a": 3.224, "c": 21.493}, "sites": [["Sc", "4e", 0, 0, 0.407], ["Mg", "4e", 0, 0, 0.2008], ["Ti", "2a", 0, 0, 0]], "relaxed_in": "r²SCAN", "before_relaxation": {"source": "a calculated one from the Alexandria database", "space_group": "I4/mmm", "cell": {"a": 3.18, "c": 21.781}, "sites": [["Sc", "4e", 0, 0, 0.4075], ["Mg", "4e", 0, 0, 0.1998], ["Ti", "2a", 0, 0, 0]]}}, "values": {"formation_energy_eV_per_atom": -0.017, "energy_above_hull_meV_per_atom": 14, "cohesive_energy_eV_per_atom": 3.25, "band_gap_eV": 0.0, "states_at_fermi_level_per_eV_per_atom": 0.47, "unenhanced_sommerfeld_coefficient_mJ_per_K2_per_mol_of_atoms": 1.1, "density_g_per_cm3": 2.77, "volume_Å3_per_atom": 22.34, "magnetic_order": "antiferromagnetic", "kind_of_order_is_decided_in_this_method": true, "net_moment_μB_per_formula_unit": 0.0, "dimensions_of_bonding": 3, "is_polar": false, "nearest_neighbours_Å": {"Sc–Ti": 3.03, "Mg–Mg": 3.11}, "neighbours": {"Sc": "4 Ti at 3.03 Å, 4 Sc at 3.22 Å and 4 Mg at 3.25 Å [cuboctahedron]", "Mg": "8 Mg (4 at 3.11 and 4 at 3.22 Å) and 4 Sc at 3.25 Å [cuboctahedron]", "Ti": "8 Sc at 3.03 Å and 4 Ti at 3.22 Å [cuboctahedron]"}, "lowest_mixture_of_other_formulas": [{"formula": "ScMg", "space_group": "Pm-3m", "share_of_atoms": 0.8, "formation_energy_eV_per_atom": -0.039, "structure_is_from": "the Materials Project"}, {"formula": "Ti", "share_of_atoms": 0.2}], "energy_above_that_mixture_meV_per_atom": 14}, "notes_on_the_results": {"notes": ["The relaxed crystal is itself among the listed phases, one from Alexandria.", "Only some starts reach its moments, and DFT often gives such a metal moments that the real one lacks, so this one's may not be real."]}, "run_times": {"relaxation_and_ground_state": ["The learned potential PET-MAD, first guess at the structure, which DFT may not use (5 atoms): 17 s on 4 vCPUs (AMD EPYC).", "r²SCAN single point, 11 runs: from 7 s (5 atoms, 400 k-points, light settings) to 44 s (10 atoms, 196 k-points, spin-polarised, light settings) on 4 vCPUs, summing to 3.1 min.", "r²SCAN single point (10 atoms, 432 k-points, spin-polarised): 13 s on 16 vCPUs (AMD EPYC).", "r²SCAN relaxation, 3 runs (5 atoms, 324 k-points): from 12 s (6 steps) to 24 s (spin-polarised, 5 steps) on 4 vCPUs, summing to 49 s.", "r²SCAN relaxation (10 atoms, 160 k-points, spin-polarised, 6 steps): 15 s on 16 vCPUs (AMD EPYC).", "r²SCAN single point with band energies (10 atoms, 432 k-points, bands at 198 k-points, spin-polarised): 26 s on 16 vCPUs (AMD EPYC).", "Together these used 31 vCPU-minutes."]}}